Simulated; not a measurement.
{"formula": "Sr4PaN4", "space_group": "C2/m", "property": "relaxed structure and formation energy", "method": {"name": "r²SCAN+rVV10", "program": "dft", "known_error": "On compounds of Pa to Cm in our tests, with or without rVV10, it missed over 50 measured formation enthalpies by 0.07 to 0.08 eV per atom and 147 volumes by 2.2% on average. Its competing phases and elements may have used any of our builds. Put on one zero, their energies agreed within 0.13 meV per atom in nine of ten, but about one magnetic run in fifty ended in another state."}, "notes": ["A learned potential took the relaxation's first steps, and DFT finished it. No distortion of lower symmetry was looked for, except any that an order of spins or orbitals brings, so the crystal may be unstable against one.", "The values with spin–orbit coupling rest on a further run, with no atom moved and the spins started along c. All the others leave it out. With Pa to Cm we haven't tested the coupling's effect on the formation energy against measurement, and it can differ much between functionals and between programs.", "In our tests the cohesive energies of Th to Cm missed by up to 1 eV per atom.", "A label such as Sr1 counts that element's sites, in the structure's order.", "Our list of phases has no other structure of this formula, so none was compared.", "Few compounds of Pa have been made, so a missing competing phase is likelier than usual.", "Protactinium has no stable isotope, so this crystal is radioactive.", "Its gap is called direct or indirect in the zone of the magnetic cell, which is twice as large as the crystal's primitive cell and folds its bands.", "r²SCAN+rVV10 can choose the wrong magnetic order, or give one to a crystal that really has none."], "structure": {"cell": {"a": 12.394, "b": 3.688, "c": 9.232, "beta": 120.24}, "sites": [["Sr", "4i", 0.2065, 0, 0.8124], ["Sr", "4i", 0.3908, 0, 0.6183], ["Pa", "2a", 0, 0, 0], ["N", "4i", 0.1775, 0, 0.2613], ["N", "4i", 0.4198, 0, 0.0824]], "relaxed_in": "r²SCAN+rVV10", "before_relaxation": {"source": "a calculated one from the Alexandria database", "space_group": "C2/m", "cell": {"a": 12.543, "b": 3.707, "c": 9.432, "beta": 119.73}, "sites": [["Sr", "4i", 0.2094, 0, 0.8143], ["Sr", "4i", 0.394, 0, 0.6271], ["Pa", "2a", 0, 0, 0], ["N", "4i", 0.1727, 0, 0.2545], ["N", "4i", 0.4198, 0, 0.0802]]}}, "values": {"formation_energy_eV_per_atom": -1.237, "energy_above_hull_meV_per_atom": 41, "cohesive_energy_eV_per_atom": 5.0, "band_gap_eV": 1.1, "gap_is_direct": false, "least_direct_gap_eV": 1.15, "density_g_per_cm3": 5.81, "volume_Å3_per_atom": 20.25, "magnetic_order": "antiferromagnetic", "kind_of_order_is_decided_in_this_method": true, "net_moment_μB_per_formula_unit": 0.0, "formation_energy_with_spin_orbit_eV_per_atom": -1.248, "band_gap_with_spin_orbit_eV": 1.1, "dimensions_of_bonding": 3, "is_polar": false, "nearest_neighbours_Å": {"Pa–N": 2.31, "Sr–N": 2.51}, "neighbours": {"Sr1": "5 N (1 at 2.56, 2 at 2.63 and 2 at 2.89 Å)", "Sr2": "4 N (2 at 2.51, 1 at 2.57 and 1 at 3.01 Å) [SrN₄, with angles of 82, 95, 100 and 177°]", "Pa": "6 N (2 at 2.31 and 4 at 2.39 Å) [PaN₆ octahedron, angles 79 to 101°]", "N1": "1 Pa at 2.31 Å and 5 Sr (2 at 2.51, 2 at 2.63 and 1 at 3.01 Å)", "N2": "2 Pa at 2.39 Å and 4 Sr (1 at 2.56, 1 at 2.57 and 2 at 2.89 Å)"}, "shortest_distances_of_other_pairs_Å": {"Sr–Sr": 3.54, "Sr–Pa": 3.58, "Pa–Pa": 3.69}, "lowest_mixture_of_other_formulas": [{"formula": "Sr2PaN3", "space_group": "Fddd", "share_of_atoms": 0.667, "formation_energy_eV_per_atom": -1.556, "structure_is_from": "Alexandria"}, {"formula": "Sr2N", "space_group": "R-3m", "share_of_atoms": 0.333, "formation_energy_eV_per_atom": -0.724, "structure_is_from": "the Materials Project"}], "energy_above_that_mixture_meV_per_atom": 41}, "notes_on_the_results": {"notes": ["The hull is built from a list of measured and predicted phases of these elements, in the same method. Most of those were relaxed by a learned potential and then loosely by DFT, which in a few left the potential's cell as it was. Unlike the crystal, the competing phases and elements weren't searched for opposed orders of spins that no one atom holds, which could lower some of them.", "Through its 5 N, Sr1 shares edges with 5 Sr and 3 Pa, and corners with 7 Sr (Sr–N–Sr 89 to 169°) and 2 Pa. Through its 4 N, Sr2 shares edges with 3 Sr and 2 Pa, and corners with 9 Sr (Sr–N–Sr 89 to 169°) and 1 Pa. Through its 6 N, Pa shares edges with 10 Sr and 2 Pa, and corners with 6 Sr.", "The strongest bonds, judged by their lengths, form a three-dimensional network, which would be layers without the Sr–N bonds of 3.01 Å or more.", "The formation energy is relative to fcc Sr (ferromagnetic in r²SCAN+rVV10, unlike the real metal; the moments lower that metal by about 8 meV per Sr atom), tetragonal Pa and N₂ molecules.", "The relaxed crystal is itself among the listed phases, one from Alexandria.", "Each spin is spread over several atoms or lies between them. The spin density's absolute value adds up to 0.78 μB per formula unit, and the moments within atomic spheres, without their signs, to 0.06. The state that counts as parallel spins has a net moment of 1.00 μB per formula unit."]}, "run_times": {"relaxation_and_ground_state": ["The learned potential PET-MAD, first guess at the structure, which DFT may not use (9 atoms): 12 s on 4 vCPUs (AMD EPYC).", "r²SCAN+rVV10 single point, 7 runs (9 atoms): from 11 s (81 k-points, light settings) to 40 s (81 k-points, spin-polarised, light settings) on 4 vCPUs (Intel Xeon), summing to 2.6 min.", "r²SCAN+rVV10 single point, 10 runs: from 6 s (9 atoms, 216 k-points, spin-polarised) to 19 s (9 atoms, 240 k-points, spin-polarised) on 16 vCPUs, summing to 2.0 min.", "r²SCAN+rVV10 relaxation, 3 runs (9 atoms): from 6 s (108 k-points, 6 steps) to 18 s (108 k-points, spin-polarised, 6 steps) on 16 vCPUs, summing to 35 s.", "r²SCAN+rVV10 single point, 25 runs (spin-polarised): from 17 s (9 atoms, 36 k-points, light settings) to 5.5 min (18 atoms, 120 k-points) on 4 vCPUs, summing to 42 min.", "r²SCAN+rVV10 relaxation (18 atoms, 120 k-points, spin-polarised, 6 steps): 6.3 min on 16 vCPUs (Intel Xeon).", "r²SCAN+rVV10 single point with band energies, 2 runs (18 atoms, 120 k-points, spin-polarised): 67 s (bands at 82 k-points) and 2.2 min (bands at 131 k-points) on 16 vCPUs (Intel Xeon).", "r²SCAN+rVV10 single point with band energies, 2 runs (18 atoms, spin-polarised): 2.8 min (18 k-points, bands at 13 k-points) and 2.8 min (120 k-points, bands at 15 k-points) on 4 vCPUs (Intel Xeon).", "r²SCAN+rVV10+SOC single point with band energies (18 atoms, 18 k-points, bands at 13 k-points): 11 min on 4 vCPUs (Intel Xeon).", "Together these used 7.3 vCPU-hours."]}}